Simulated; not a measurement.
{"formula": "Sr5Nb4O15", "space_group": "P-3m1", "property": "infrared spectrum", "method": {"name": "r²SCAN, from the harmonic vibrations at Γ and the Born charges", "program": "dft", "known_error": "In our tests of r²SCAN on 200 measured infrared and Raman lines of 41 crystals, half of the frequencies were within 1.6% and nine in ten within 7%, soft ones worst, but no intensity was compared with a measurement."}, "notes": ["By symmetry, the optical modes are 8A1g + 10Eg, seen in Raman spectra alone; 10A2u + 13Eu, seen in infrared spectra alone; and 3A1u + 2A2g, seen in neither.", "Only a few kinds of bond are examined in naming a mode's motion, so it may also stretch others.", "The lines are at their harmonic, transverse frequencies, and a negative one is imaginary. Stability away from Γ wasn't calculated. Intensities are areas, averaged over directions and for a mole of the formula as it's written. A relative one has the largest as 100, and is null where symmetry forbids the line. Brackets give the direction of the field that is absorbed. Only the main shares of the kinetic energy are given.", "The remaining notes are on the crystal's structure and ground state.", "In a wide-gap oxide of Ti, V, Nb, Ta, Mo or W, the gap in r²SCAN is typically 0 to 15% below the measured edge of absorption, by our tests."], "caution": "Some of these results are doubtful; see the notes after them.", "structure": {"cell": {"a": 5.666, "c": 11.502}, "sites": [["Sr", "1a", 0, 0, 0], ["Sr", "2d", "1/3", "2/3", 0.2183], ["Sr", "2d", "1/3", "2/3", 0.5629], ["Nb", "2c", 0, 0, 0.321], ["Nb", "2d", "1/3", "2/3", 0.894], ["O", "3e", 0.5, 0, 0], ["O", "6i", 0.1656, 0.8344, 0.8062], ["O", "6i", 0.169, 0.831, 0.3917]], "relaxed_in": "r²SCAN", "starting_structure": "a guess, made by putting other elements into another crystal's structure, and relaxing or resizing it with learned potentials"}, "values": {"infrared_active_lines": 23, "strongest_line_cm-1": null, "as_calculated_for_the_unstable_structure": {"strongest_line_cm-1": 211, "its_intensity_km_per_mol": 5709, "total_intensity_km_per_mol": 32231, "highest_polar_longitudinal_frequency_cm-1": 877, "lines": [{"frequency_cm-1": -118, "symmetry": "A2g", "relative_intensity": null, "raman_active": false, "kinetic_energy": "O 100%"}, {"frequency_cm-1": -106, "symmetry": "A1u", "relative_intensity": null, "raman_active": false, "kinetic_energy": "O 100%"}, {"frequency_cm-1": -88, "symmetry": "Eu (⊥ c)", "relative_intensity": 5, "raman_active": false, "kinetic_energy": "O 99%"}, {"frequency_cm-1": 49, "symmetry": "Eu (⊥ c)", "relative_intensity": 81, "raman_active": false, "kinetic_energy": "O 53%, Sr 39%"}, {"frequency_cm-1": 82, "symmetry": "Eu (⊥ c)", "relative_intensity": 17, "raman_active": false, "kinetic_energy": "Sr 75%, O 24%"}, {"frequency_cm-1": 84, "symmetry": "Eg", "relative_intensity": null, "raman_active": true, "kinetic_energy": "Sr 64%, Nb 22%"}, {"frequency_cm-1": 106, "symmetry": "Eu (⊥ c)", "relative_intensity": 17, "raman_active": false, "kinetic_energy": "Sr 80%"}, {"frequency_cm-1": 108, "symmetry": "A2u (∥ c)", "relative_intensity": 3, "raman_active": false, "kinetic_energy": "Sr 96%"}, {"frequency_cm-1": 111, "symmetry": "Eg", "relative_intensity": null, "raman_active": true, "kinetic_energy": "Sr 73%, O 22%"}, {"frequency_cm-1": 113, "symmetry": "A1g", "relative_intensity": null, "raman_active": true, "kinetic_energy": "Sr 94%"}, {"frequency_cm-1": 114, "symmetry": "A1u", "relative_intensity": null, "raman_active": false, "kinetic_energy": "O 100%"}, {"frequency_cm-1": 116, "symmetry": "Eg", "relative_intensity": null, "raman_active": true, "kinetic_energy": "O 67%, Sr 21%"}, {"frequency_cm-1": 122, "symmetry": "A2u (∥ c)", "relative_intensity": 6, "raman_active": false, "kinetic_energy": "Sr 56%, Nb 29%, O 15%"}, {"frequency_cm-1": 134, "symmetry": "A1g", "relative_intensity": null, "raman_active": true, "kinetic_energy": "Sr 93%"}, {"frequency_cm-1": 141, "symmetry": "A2u (∥ c)", "relative_intensity": 6, "raman_active": false, "kinetic_energy": "Sr 93%"}, {"frequency_cm-1": 145, "symmetry": "Eu (⊥ c)", "relative_intensity": 5, "raman_active": false, "kinetic_energy": "Sr 46%, O 40%"}, {"frequency_cm-1": 162, "symmetry": "Eg", "relative_intensity": null, "raman_active": true, "kinetic_energy": "Sr 37%, Nb 33%, O 31%"}, {"frequency_cm-1": 178, "symmetry": "A2g", "relative_intensity": null, "raman_active": false, "kinetic_energy": "O 100%"}, {"frequency_cm-1": 184, "symmetry": "A1g", "relative_intensity": null, "raman_active": true, "kinetic_energy": "Nb 70%, O 21%"}, {"frequency_cm-1": 211, "symmetry": "Eu (⊥ c)", "relative_intensity": 100, "raman_active": false, "kinetic_energy": "Nb 59%, O 33%"}, {"frequency_cm-1": 227, "symmetry": "A1u", "relative_intensity": null, "raman_active": false, "kinetic_energy": "O 100%"}, {"frequency_cm-1": 237, "symmetry": "A2u (∥ c)", "relative_intensity": 7, "raman_active": false, "kinetic_energy": "Nb 72%, O 24%"}, {"frequency_cm-1": 241, "symmetry": "Eu (⊥ c)", "relative_intensity": 17, "raman_active": false, "kinetic_energy": "O 62%, Nb 35%"}, {"frequency_cm-1": 246, "symmetry": "Eg", "relative_intensity": null, "raman_active": true, "kinetic_energy": "O 90%"}, {"frequency_cm-1": 262, "symmetry": "Eu (⊥ c)", "relative_intensity": 0, "raman_active": false, "kinetic_energy": "O 81%, Nb 16%"}, {"frequency_cm-1": 300, "symmetry": "A2u (∥ c)", "relative_intensity": 52, "raman_active": false, "kinetic_energy": "O 61%, Nb 35%"}, {"frequency_cm-1": 302, "symmetry": "Eg", "relative_intensity": null, "raman_active": true, "kinetic_energy": "O 77%, Nb 21%"}, {"frequency_cm-1": 307, "symmetry": "A1g", "relative_intensity": null, "raman_active": true, "kinetic_energy": "Nb 88%"}, {"frequency_cm-1": 323, "symmetry": "Eg", "relative_intensity": null, "raman_active": true, "kinetic_energy": "Nb 68%, O 32%"}, {"frequency_cm-1": 361, "symmetry": "Eu (⊥ c)", "relative_intensity": 0, "raman_active": false, "kinetic_energy": "O 93%"}, {"frequency_cm-1": 386, "symmetry": "Eg", "relative_intensity": null, "raman_active": true, "kinetic_energy": "O 89%"}, {"frequency_cm-1": 420, "symmetry": "A2u (∥ c)", "relative_intensity": 0, "raman_active": false, "kinetic_energy": "O 96%"}, {"frequency_cm-1": 421, "symmetry": "Eu (⊥ c)", "relative_intensity": 0, "raman_active": false, "kinetic_energy": "O 99%"}, {"frequency_cm-1": 423, "symmetry": "A2u (∥ c)", "relative_intensity": 2, "raman_active": false, "kinetic_energy": "O 87%"}, {"frequency_cm-1": 430, "symmetry": "A1g", "relative_intensity": null, "raman_active": true, "kinetic_energy": "O 91%"}, {"frequency_cm-1": 445, "symmetry": "A1g", "relative_intensity": null, "raman_active": true, "kinetic_energy": "O 85%"}, {"frequency_cm-1": 545, "symmetry": "Eu (⊥ c)", "relative_intensity": 47, "raman_active": false, "kinetic_energy": "O 100%", "motion": "stretches Nb–O"}, {"frequency_cm-1": 588, "symmetry": "Eu (⊥ c)", "relative_intensity": 78, "raman_active": false, "kinetic_energy": "O 96%", "motion": "stretches Nb–O"}, {"frequency_cm-1": 589, "symmetry": "Eg", "relative_intensity": null, "raman_active": true, "kinetic_energy": "O 95%", "motion": "stretches Nb–O"}, {"frequency_cm-1": 631, "symmetry": "A2u (∥ c)", "relative_intensity": 69, "raman_active": false, "kinetic_energy": "O 92%", "motion": "stretches Nb–O"}, {"frequency_cm-1": 692, "symmetry": "Eg", "relative_intensity": null, "raman_active": true, "kinetic_energy": "O 84%, Nb 16%", "motion": "stretches Nb–O"}, {"frequency_cm-1": 702, "symmetry": "Eu (⊥ c)", "relative_intensity": 50, "raman_active": false, "kinetic_energy": "O 84%, Nb 16%", "motion": "stretches Nb–O"}, {"frequency_cm-1": 815, "symmetry": "A1g", "relative_intensity": null, "raman_active": true, "kinetic_energy": "O 91%", "motion": "stretches Nb–O"}, {"frequency_cm-1": 847, "symmetry": "A2u (∥ c)", "relative_intensity": 0, "raman_active": false, "kinetic_energy": "O 96%", "motion": "stretches Nb–O"}, {"frequency_cm-1": 870, "symmetry": "A1g", "relative_intensity": null, "raman_active": true, "kinetic_energy": "O 97%", "motion": "stretches Nb–O"}, {"frequency_cm-1": 876, "symmetry": "A2u (∥ c)", "relative_intensity": 0, "raman_active": false, "kinetic_energy": "O 98%", "motion": "stretches Nb–O"}]}}, "ground_state": {"method": "r²SCAN", "program": "dft", "energy_above_hull_meV_per_atom": 15, "magnetic_order": "none"}, "notes_on_the_results": {"notes": ["The second strongest line, at 49 cm⁻¹, is 81% as strong as the strongest, so a small error could make them change places. No line or strength counts as a value, since the structure is unstable.", "The Born charges, as means over directions and each element's atoms, are 2.67 for Sr, 6.63 for Nb and −2.66 for O. A line's dipole needn't follow from the mean Born charges, since their principal values run from 1.88 to 3.41 for Sr, from 5.11 to 7.94 for Nb and from −5.60 to −1.51 for O.", "An imaginary frequency means that in r²SCAN the crystal would distort along that vibration. Moving the atoms along the vibration at 118i cm⁻¹ would lower the space group to P-3.", "The remaining notes are on the crystal's structure and ground state.", "The crystal lies 15 meV per atom above another structure of this formula, a measured one (COD 8101224) in space group P-3c1."]}, "run_times": {"this_property": ["r²SCAN DFPT Γ-point phonons, permittivity and Born charges with their ground state (24 atoms, 36 k-points, further k-points of its own for the field's response): 64 s on 16 vCPUs (AMD EPYC)."]}}